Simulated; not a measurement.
{"formula": "RbCuHgSe2", "space_group": "P2/c", "property": "relaxed structure and formation energy", "method": {"name": "r²SCAN+rVV10", "program": "dft"}, "notes": ["The values with spin–orbit coupling rest on a further run, with no atom moved. All the others leave it out.", "The hull is built from a list of measured and predicted phases of these elements, in the same method. Most of those were relaxed by a learned potential and then loosely by DFT, which in a few left the potential's cell as it was.", "In our tests the cohesive energies of 22 transition metals missed by 0.4 eV per atom on average, and a compound carries its elements' errors in proportion.", "Our list of phases has no other structure of this formula, so none was compared.", "r²SCAN+rVV10 puts Cu's and Ag's filled d levels too high, so such a compound's gap is typically 0.6 to 1.1 eV too narrow, and can close."], "values": {"formation_energy_eV_per_atom": -0.584, "energy_above_hull_meV_per_atom": 63, "cohesive_energy_eV_per_atom": 2.81, "band_gap_eV": 1.28, "gap_is_direct": false, "least_direct_gap_eV": 1.57, "density_g_per_cm3": 6.17, "volume_Å3_per_atom": 27.3, "magnetic_order": "none", "formation_energy_with_spin_orbit_eV_per_atom": -0.587, "band_gap_with_spin_orbit_eV": 1.27, "least_direct_gap_with_spin_orbit_eV": 1.58, "dimensions_of_bonding": 3, "is_polar": false, "nearest_neighbours_Å": {"Cu–Se": 2.26, "Hg–Se": 2.65, "Rb–Se": 3.45}, "neighbours": {"Rb": "8 Se at 3.45 to 3.97 Å, 2 Cu at 3.86 Å and 2 Hg at 3.91 Å [RbSe₈ cube]", "Cu": "2 Se at 2.26 Å (180° apart) and 2 Hg at 2.93 Å", "Hg": "4 Se (2 at 2.65 and 2 at 2.86 Å) and 2 Cu at 2.93 Å [HgSe₄, with angles of 99, 102, 103 and 141°]", "Se": "1 Cu at 2.26 Å, 2 Hg at 2.65 and 2.86 Å and 4 Rb at 3.45 to 3.97 Å"}, "shortest_distances_of_other_pairs_Å": {"Cu–Cu": 3.29, "Hg–Hg": 3.43}, "lowest_mixture_of_other_formulas": [{"formula": "RbCu2Se2", "space_group": "I4/mmm", "share_of_atoms": 0.5, "formation_energy_eV_per_atom": -0.65, "structure_is_by_analogy": true}, {"formula": "Rb2Hg3Se4", "space_group": "Ibam", "share_of_atoms": 0.45, "formation_energy_eV_per_atom": -0.714, "structure_is_from": "the Materials Project"}, {"formula": "Hg", "share_of_atoms": 0.05}], "energy_above_that_mixture_meV_per_atom": 63}, "structure": {"cell": {"a": 7.56, "b": 5.802, "c": 6.584, "beta": 109.05}, "sites": [["Rb", "2e", 0, 0.2571, 0.25], ["Cu", "2b", 0.5, 0.5, 0], ["Hg", "2f", 0.5, 0.0831, 0.25], ["Se", "4g", 0.2691, 0.2366, 0.8785]], "relaxed_in": "r²SCAN+rVV10", "before_relaxation": {"source": "a calculated one from the Alexandria database", "space_group": "P2/c", "cell": {"a": 7.472, "b": 5.73, "c": 7.57, "beta": 105.44}, "sites": [["Rb", "2e", 0, 0.2746, 0.25], ["Cu", "2b", 0.5, 0.5, 0], ["Hg", "2f", 0.5, 0.0256, 0.25], ["Se", "4g", 0.2781, 0.2192, 0.9371]]}}, "notes_on_the_results": {"notes": ["DFT reaches this structure both by itself and after a learned potential has taken the relaxation's first steps. No distortion of lower symmetry was looked for, except any that an order of spins or orbitals brings, so the crystal may be unstable against one.", "Through its 4 Se, Hg shares edges with 2 Hg. That count leaves out Rb and Cu.", "The formation energy is relative to bcc Rb, fcc Cu, solid Hg and trigonal Se.", "No moments survive from a start with parallel spins.", "The band gap is indirect, from the zone-boundary point k = (0.5, 0.5, 0) to Γ. The least direct gap lies at Γ. Here k is in the reciprocal axes of the conventional cell."], "on_the_method": {"known_error": "On compounds with a large volume per atom in our tests, it missed measured formation enthalpies by 0.06 eV per atom and volumes by 1.7% on average. Its competing phases and elements may have used any of our builds. Put on one zero, their energies agreed within 0.13 meV per atom in nine of ten, but about one magnetic run in fifty ended in another state."}}, "run_times": {"relaxation_and_ground_state": ["The learned potential PET-MAD, first guess at the structure, which DFT may not use (10 atoms): 13 s on 4 vCPUs (AMD EPYC).", "r²SCAN+rVV10 single point, 3 runs (10 atoms): from 10 s (24 k-points) to 22 s (36 k-points, spin-polarised) on 4 vCPUs (Intel Xeon), summing to 53 s.", "r²SCAN+rVV10 single point (10 atoms, 150 k-points): 11 s on 16 vCPUs (Intel Xeon).", "r²SCAN+rVV10 relaxation, 2 runs (10 atoms, 36 k-points): 5 s (2 steps) and 18 s (10 steps) on 16 vCPUs.", "r²SCAN+rVV10 relaxation, 2 runs (10 atoms, 24 k-points): 10 s (2 steps) and 26 s (9 steps) on 4 vCPUs (Intel Xeon).", "r²SCAN+rVV10 single point with band energies (10 atoms, 36 k-points, bands at 100 k-points): 9 s on 16 vCPUs (Intel Xeon).", "r²SCAN+rVV10 single point with band energies (10 atoms, 36 k-points, bands at 20 k-points): 14 s on 4 vCPUs (Intel Xeon).", "r²SCAN+rVV10+SOC single point with band energies (10 atoms, 24 k-points, bands at 12 k-points): 10 s on 16 vCPUs (Intel Xeon).", "Together these used 22 vCPU-minutes."]}}